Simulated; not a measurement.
{"formula": "ZrMn2GeC", "space_group": "Cmcm", "property": "altermagnetism and spin splitting", "method": {"name": "r²SCAN", "program": "dft", "known_error": "Its classing of a given order agreed with a second analysis for all 137 antiferromagnets in our tests, so it is as sure as the calculated order and structure."}, "notes": ["The remaining notes are on the crystal's structure and ground state.", "r²SCAN can give a metal moments that are too large, or that the real one lacks, and can choose the wrong order."], "structure": {"cell": {"a": 3.388, "b": 11.514, "c": 7.077}, "sites": [["Zr", "4c", 0, 0.4714, 0.25], ["Mn", "8f", 0, 0.1583, 0.0503], ["Ge", "4c", 0, 0.7439, 0.25], ["C", "4a", 0, 0, 0]], "relaxed_in": "r²SCAN", "starting_structure": "a calculated one from the Alexandria database"}, "values": {"is_altermagnet": false, "largest_spin_moment_within_a_sphere_μB": 2.38, "best_other_order_less_best_altermagnet_meV_per_magnetic_atom": -170}, "ground_state": {"method": "r²SCAN", "program": "dft", "energy_above_hull_meV_per_atom": 132, "magnetic_order": "antiferromagnetic"}, "notes_on_the_results": {"notes": ["In the calculated order, spins are parallel out to 3.39 Å, and opposed in all of the Mn–Mn pairs at 3.71 Å and in none at 4.25 Å. The real crystal's pattern can be another.", "It isn't an altermagnet, since a translation takes one spin's atoms to the other's, which makes the two spins' bands the same at every k-point. Of the orders that were searched, the best altermagnet lies 170 meV per Mn higher. That compares the best order of each sort on the structure and k-points of the search's rougher runs, and so leaves out what each gains by relaxing."]}}